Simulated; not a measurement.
{"formula": "Ni6PdPt3", "space_group": "P2_1/m", "property": "Bader charges", "method": {"name": "r²SCAN, with Bader's analysis of the density", "program": "our DFT code", "known_error": "In our tests on over 100 crystals, our DFT code's and VASP's mean charges of an element differed by 0.01 e in the median, and by about 0.3 e at most, in perchlorates, where our DFT code's match a calculation with all the electrons."}, "notes": ["Sites are numbered by element in the order of the structure's list, and are given only where an element's atoms differ by 0.05 e or more.", "A Bader charge is not an oxidation state: in a salt it's usually smaller, and in an alloy it also counts how the atoms share the space.", "Our own script averages the atoms' charges, and gives any maximum of the density on a bond between two like atoms of a non-metal or metalloid to those atoms.", "Electrons between the atoms, as in an electride, count as an atom's unless the density has a maximum there.", "The values leave out spin–orbit coupling.", "The remaining notes are on the crystal's structure and ground state.", "r²SCAN can give a metal moments that are too large, or that the real one lacks, and can choose the wrong order."], "values": {"mean_charges_e": {"Ni": 0.31, "Pd": -0.23, "Pt": -0.55}, "charges_of_unlike_sites_e": {"Ni1": 0.3, "Ni2": 0.23, "Ni3": 0.33, "Ni4": 0.32, "Ni5": 0.38, "Ni6": 0.3, "Pt1": -0.63, "Pt2": -0.47, "Pt3": -0.54}, "mean_basin_volumes_Å3": {"Ni": 10.3, "Pd": 14.7, "Pt": 16.8}}, "structure": {"cell": {"a": 6.973, "b": 4.253, "c": 9.147, "beta": 110.54}, "sites": [["Ni", "2e", 0.0032, 0.25, 0.174], ["Ni", "2e", 0.0102, 0.25, 0.6722], ["Ni", "2e", 0.1985, 0.25, 0.9687], ["Ni", "2e", 0.3983, 0.25, 0.7656], ["Ni", "2e", 0.6126, 0.25, 0.5693], ["Ni", "2e", 0.8105, 0.25, 0.3707], ["Pd", "2e", 0.6102, 0.25, 0.0716], ["Pt", "2e", 0.1979, 0.25, 0.4731], ["Pt", "2e", 0.4162, 0.25, 0.2766], ["Pt", "2e", 0.8141, 0.25, 0.8685]], "relaxed_in": "r²SCAN", "starting_structure": "a calculated one from the Alexandria database"}, "ground_state": {"method": "r²SCAN", "program": "our DFT code", "energy_above_hull_meV_per_atom": 49, "magnetic_order": "ferromagnetic"}, "run_times": {"this_property": ["Our DFT code, r²SCAN single point with Bader charges (20 atoms, 360 k-points, spin-polarised): 6.7 min on 16 vCPUs (Intel Xeon)."]}}